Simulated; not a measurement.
{"material": "amorphous Ti₄₀Al₃₅C₂₅", "nominal_atomic_percent": {"Al": 35, "C": 25, "Ti": 40}, "how_its_cells_were_made": "The learned potential PET-MAD-S 1.6 cooled 6 melts of about 100 atoms (starting temperature 3000 to 3300 K) at 82 to 280 K/ps, with its pressure corrected to DFT's, to 45% of their starting temperature, and then to 300 K in a few ps. VASP, in r²SCAN at one k-point, without spin, then relaxed each glass's atoms and volume at 0 K. So fast a quench leaves more disorder than a real glass has, and the composition may really crystallise or unmix.", "cell": "Number 1 of 6. One cell's values scatter about the glass's.", "atoms_in_the_cell": {"Al": 34, "C": 24, "Ti": 39}, "structure": {"method": "A learned potential's quench, relaxed in r²SCAN by VASP.", "cubic_cell_side_angstrom": 11.039, "positions_angstrom": {"Al": [[5.36, 10.26, 9.5], [7.74, 2.17, 6.42], [9.13, 9.16, 9.36], [0.08, 1.17, 1.54], [0.34, 10.68, 9.21], [10.79, 8.3, 2.8], [4.71, 10.61, 7.08], [9.8, 1.73, 4.16], [10.6, 9.62, 0.57], [9.36, 7.25, 0.85], [0.9, 6.45, 1.05], [9.14, 0.6, 10.74], [4.33, 3.09, 2.51], [2.49, 8.36, 2.71], [6.36, 0.92, 2.34], [9.49, 9.25, 4.96], [5.68, 3.86, 6.32], [1.58, 3.65, 1.03], [2.93, 0.63, 9.05], [3.19, 0.23, 3.01], [6.63, 1.22, 10.55], [10.46, 5.78, 6.92], [10.59, 8.39, 7.38], [8.14, 5.2, 2.48], [9.12, 4.14, 5.03], [6.63, 8.12, 8.82], [9.6, 6.56, 4.39], [4.44, 0.15, 0.7], [10.71, 4.37, 2.75], [3.38, 9.67, 5.0], [8.74, 2.41, 1.79], [5.51, 6.4, 7.12], [4.21, 2.92, 10.45], [7.91, 4.93, 7.22]], "C": [[0.28, 9.54, 5.82], [5.71, 7.43, 3.94], [10.62, 6.27, 10.58], [10.34, 3.38, 9.54], [5.2, 5.01, 0.17], [2.34, 6.53, 9.11], [2.31, 3.66, 10.24], [3.0, 6.7, 1.5], [0.5, 1.63, 5.16], [3.45, 1.95, 4.01], [2.92, 9.11, 10.25], [1.21, 1.36, 8.02], [5.95, 7.89, 1.44], [7.87, 4.78, 10.22], [0.99, 4.49, 7.36], [2.21, 9.72, 9.22], [2.28, 5.67, 4.98], [4.09, 2.66, 6.61], [3.01, 8.15, 6.38], [8.04, 7.88, 10.39], [9.09, 1.36, 7.63], [5.21, 2.0, 0.95], [7.13, 10.08, 2.63], [6.79, 3.37, 7.86]], "Ti": [[7.04, 2.95, 3.92], [2.4, 1.35, 6.0], [2.29, 5.35, 2.94], [1.85, 9.67, 7.17], [0.81, 4.99, 9.39], [7.72, 11.0, 8.06], [5.95, 8.61, 5.68], [6.78, 5.85, 4.77], [1.11, 7.68, 5.12], [7.56, 7.99, 3.07], [5.04, 6.12, 2.27], [3.68, 8.01, 8.59], [5.19, 9.28, 2.95], [8.16, 7.51, 6.6], [6.64, 3.64, 0.76], [9.08, 10.66, 2.48], [3.89, 6.97, 4.86], [2.01, 10.4, 0.57], [5.33, 1.92, 8.16], [2.64, 3.19, 8.11], [4.14, 8.24, 0.49], [0.93, 7.92, 9.73], [7.38, 10.85, 4.61], [8.98, 6.43, 9.26], [0.65, 10.64, 4.05], [10.71, 2.87, 7.57], [6.9, 6.47, 0.28], [8.33, 2.85, 9.19], [10.63, 0.34, 6.64], [5.1, 1.35, 5.05], [1.61, 2.39, 3.43], [3.57, 3.9, 4.95], [0.78, 2.11, 10.09], [3.31, 5.57, 10.74], [9.66, 4.47, 0.17], [0.85, 4.22, 5.29], [2.2, 6.13, 7.07], [7.04, 9.43, 0.49], [6.03, 4.74, 9.27]]}}, "density": {"method": "The volume that VASP's r²SCAN gave after the learned potential's quench.", "known_error": "Against 31 measured amorphous metals it was 3% high on average, and its root-mean-square error in a change was 9%.", "g_per_cm3": 3.79}, "resistivity": {"method": "Calculated by the Kubo–Greenwood formula, in r²SCAN without spin, by our plane-wave PAW DFT code, at 500 eV on a shifted 3×3×3 mesh. The formula's delta function is broadened to a half-width of 0.1 eV at 1/e of its height. The conductivity is averaged over the axes. The structure is VASP's relaxed one, with no thermal motion, so the temperature enters only by the Fermi function. Spin–orbit coupling, localisation beyond the cell, and a real sample's impurities, voids and surfaces are left out.", "known_error": "It narrowly missed our bar on 93 measured amorphous metals with under 40% of Mn, Fe and Co. It was about 10% low on average, and the root-mean-square error of the logarithm was 26% (32% among films), against 53% for one constant. By a split made afterwards, the 71 that are based on transition metals give 21% against 28%, with 83% of clearly different pairs in the right order, where our bar is 85%. All ten that measure over 300 µΩ cm came out at 0.4 to 0.7 of that. Only one of the 93 held nitrogen, and none was a boride or phosphide of an early transition metal.", "cautions": ["Some of these results are doubtful; see the notes after them."], "at_300_k_microohm_cm": 214.0, "at_other_broadenings_microohm_cm": {"0.05 eV": 225.0, "0.2 eV": 209.0, "0.4 eV": 202.0}, "notes_on_the_results": {"cautions": ["In this cell, the program found no broadening at which the conductivity is level at 300 K.", "The ten checked alloys that were calculated at over 200 µΩ cm came out at 0.5 to 1.4 of their measured values, and mostly too low."]}}, "density_of_states": {"method": "Our sums over the same levels, in r²SCAN without spin, by our plane-wave PAW DFT code, each broadened by exp(−x²/s²) with s = 0.15 eV, and counting both spins.", "known_error": "It wasn't checked against measurements. A measured Sommerfeld coefficient is larger than the bare one, by the electrons' coupling to vibrations and spins.", "at_the_fermi_level_per_ev_and_atom": 0.52}, "run_times": ["r²SCAN ground state and Kubo–Greenwood sums in our DFT code (97 atoms): 122 s on 16 vCPUs (AMD EPYC)."]}